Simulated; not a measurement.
{"formula": "Cu2HgI3Br", "space_group": "Cm", "property": "refractive index and optical absorption", "method": {"name": "r²SCAN+rVV10 by independent particles, moved to HSE06's gap, without excitons, local fields, phonons or spin–orbit coupling", "program": "dft", "known_error": "In our tests on 54 crystals with direct gaps over 1.2 eV, it missed the refractive index measured below the gap by 3% on average, while Abbe numbers were about a quarter too high, and absorption near the edge was often only half the measured."}, "notes": ["The onsets share the error of HSE06's gap. In our tests on 80 compounds of Cu or Ag, HSE06 missed the measured gap by 0.35 eV on average, and was usually too narrow.", "The remaining notes are on the crystal's structure and ground state.", "r²SCAN binds monovalent Cu in halides too weakly against divalent Cu and the metal, by 0.3 to 0.5 eV for each Cu atom in our tests against measurement. So it makes the real CuCl, CuBr and CuI unstable, and halides with less Cu too stable.", "r²SCAN+rVV10 puts Cu's and Ag's filled d levels too high, so such a compound's gap is typically 1 to 2 eV too narrow, and can close."], "caution": "Some of these results are doubtful; see the notes after them.", "structure": {"cell": {"a": 8.392, "b": 8.389, "c": 7.351, "beta": 123.77}, "sites": [["Cu", "4b", 0, 0.2446, 0], ["Hg", "2a", 0.0033, 0, 0.5073], ["I", "2a", 0.4071, 0, 0.7636], ["I", "4b", 0.3701, 0.2252, 0.2452], ["Br", "2a", 0.8757, 0, 0.7789]], "relaxed_in": "r²SCAN+rVV10", "starting_structure": "a calculated one from the Open Quantum Materials Database"}, "values": {"refractive_index_at_long_wavelengths": 2.39, "electronic_permittivity": 5.73, "refractive_index_at_589_nm": 2.69, "refractive_index_at_589_nm_by_polarisation": {"at 26° from a": 2.53, "at 59° from c": 2.74, "along b": 2.79}, "birefringence_at_long_wavelengths": 0.124, "birefringence_at_589_nm": 0.261, "abbe_number": null, "onset_of_direct_absorption_at_1_per_μm_eV": 1.73, "onset_above_band_gap_eV": 0.03, "onset_of_direct_absorption_at_10_per_μm_eV": 2.47, "direct_absorption_at_589_nm_per_μm": 5.8, "efficiency_of_an_ideal_solar_cell_0.5_μm_thick_by_direct_absorption_percent": 27.8}, "ground_state": {"method": "r²SCAN+rVV10", "program": "dft", "energy_above_hull_meV_per_atom": 19, "magnetic_order": "none"}, "notes_on_the_results": {"notes": ["Every transition is moved up by 0.95 eV, which makes the least direct gap 1.69 eV, as in HSE06. That is also its band gap.", "The transition across r²SCAN+rVV10's least direct gap, at Γ, is allowed: its Kane energy 2|p|²/m is 1.59 eV, as a mean over polarisations. That is summed over the 2 transitions within about 0.03 eV of the lowest.", "Some polarisation reaches 1 per μm at 1.70 eV, and at 1.80 eV all of them do, a spread of 0.09 eV. The first polarisation lies at 12° from c and the last nearly perpendicular to the bc plane, 86° apart.", "Up to 9 eV, the mean ε₂, smoothed by 0.1 eV, has peaks of 4.0 at 3.2 eV, 4.9 at 5.8 eV and 8.7 at 8.2 eV.", "Light of 589 nm lies above the direct gap, so the index there is the real part of a complex one, which we haven't tested and which can change fast with the wavelength. The mean index rises by 0.1086 from 656 to 486 nm, for an Abbe number of 15.5, which doesn't count, since the crystal absorbs at or near those wavelengths.", "Sunlight (AM1.5G) offers 22.7 mA/cm² above the band gap of 1.69 eV, of which a film 500 nm thick on a mirror, with no reflection at its front, absorbs 21.7. With only the radiative loss of a perfect absorber with that gap, a film's efficiency would be 27.8%. That is as uncertain as the absorption near the edge.", "The shift exceeds the gap that it corrects, so the strength of the absorption near the edge is uncertain. If p, d or f levels of Hg and I form a band edge, spin–orbit coupling mixes them, which can shrink the spread between polarisations.", "Spin–orbit coupling, which is left out, narrows the least direct gap by 0.18 eV, and may move the onsets by as much. The absorption at 589 nm could then be much stronger."]}, "run_times": {"this_property": ["HSE06 single point with band energies (7 atoms, 75 k-points, bands at 4 k-points): 50 s on 16 vCPUs (Intel Xeon).", "r²SCAN+rVV10 single point with independent-particle optics (7 atoms, 147 k-points, 97 bands, k·p interpolation between the k-points): 2.0 min on 4 vCPUs (Intel Xeon).", "r²SCAN+rVV10 single point with independent-particle optics (7 atoms, 147 k-points, 1 k-point for the optics, 12 empty bands): 78 s on 4 vCPUs (Intel Xeon).", "Together these used 27 vCPU-minutes."]}}